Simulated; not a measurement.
{"material": "amorphous Si₇₆Al₁₆B₈ oxide", "family": "silicate glasses and oxynitrides", "design": {"base": "Si", "second": "Al", "second_percent": 16, "third": "B", "third_percent": 8, "fourth": null, "fourth_percent": 0, "nitrogen": 0}, "nominal_atomic_percent": {"Al": 5.56, "B": 2.78, "O": 65.28, "Si": 26.39}, "method": "One cell of this glass, which learned potentials quenched from the melt and DFT then relaxed. One cell's values scatter about the glass's. Springs kept the hot anions from pairing. So fast a quench leaves more disorder than a real glass has, and the composition may really crystallise or unmix. VASP then calculated the cells in r²SCAN+rVV10 at one k-point, without spin. A cell counts as relaxed if no force is over 0.15 eV/Å. A learned potential proposes how the ions follow a strain or a field, and directions in which it slides are pinned. That can leave one cell's modulus a fifth too high. The moduli are Voigt's averages, an upper bound. Neighbours are counted within 1.32 times the cation's usual distance to its three nearest anions, and their means are over the cations. The mean bond length averages each kind of bond's median. The formation energy is from the elements' crystals and molecules, whose runs had their own cutoff and k-meshes, with no correction. The electrons' responses are plain r²SCAN's. The spectrum is of independent electrons on a finer mesh, with the empty bands raised by HSE06's shift. Tauc's line is fitted where α is 30,000 to 200,000 per cm, and no gap is given where it ends well below the cells' lowest transitions. The index is at 633 nm, from ε∞ in a finite field, with that spectrum's dispersion.", "check_against_measurements": {"summary": "Against measurements on dense films and bulk glasses of oxides and oxynitrides, this method's mean error, and its root-mean-square error in a change, were: density 1% low and 5% (45 cases); Young's modulus 18% low and 21% (29 cases); index 1% high and 3% (34 cases); dielectric constant κ 3% low and 37% (76 cases); Tauc gap 13% low and 23% (31 cases, and 1 with no value). Over amorphous materials of all sorts, they were 1% high and 2% for 50 bond lengths, and 1% high and 13% for 53 coordination numbers. No formation energy or thermal conductivity was compared.", "properties": {"density": {"bar": "met", "least_change_taken_as_resolved": "12%"}, "Young's modulus": {"bar": "missed, with an error in a change of 21% (23% among films), against a bar of 11% and 64% for predicting no change", "least_change_taken_as_resolved": "26%"}, "refractive index": {"bar": "missed, with an error in a change of 4.1% among films, against a bar of 3.5% and 19% for predicting no change", "least_change_taken_as_resolved": "7%"}, "dielectric constant κ": {"bar": "missed, with an error in a change of 37% (45% among films), against a bar of 15% and 90% for predicting no change", "least_change_taken_as_resolved": "57%"}, "Tauc gap": {"bar": "missed, with an error in a change of 23%, against a bar of 9% and 39% for predicting no change", "least_change_taken_as_resolved": "26%"}, "mean bond length": {"bar": "missed, with an error in a change of 2.7% among films, against a bar of 2% and 22% for predicting no change", "least_change_taken_as_resolved": "4%"}, "mean coordination number": {"bar": "missed, with an error in a change of 13% (15% among films), against a bar of 10% and 69% for predicting no change", "least_change_taken_as_resolved": "17%"}}}, "atoms_in_the_cell": {"Al": 5, "B": 3, "O": 64, "Si": 26}, "density_g_per_cm3": 2.171, "youngs_modulus_gpa": 75.215, "mean_coordination": 3.941, "mean_bond_length_angstrom": 1.62, "formation_energy_ev_per_atom": -2.957, "bulk_modulus_gpa": 44.135, "shear_modulus_gpa": 30.928, "failures": [], "structure_from_the_learned_potential": {"cubic_cell_side_angstrom": 11.387, "positions_angstrom": {"Al": [[2.399, 1.345, 2.617], [5.93, 4.278, 10.222], [0.023, 7.669, 9.438], [2.21, 9.605, 5.517], [3.726, 2.254, 0.255]], "B": [[0.434, 11.121, 3.817], [4.953, 9.454, 5.099], [6.936, 6.971, 10.191]], "O": [[0.767, 3.685, 7.87], [9.275, 8.494, 4.37], [0.352, 4.76, 0.93], [9.344, 5.841, 4.533], [7.411, 6.934, 8.941], [5.11, 5.486, 4.55], [3.413, 0.961, 10.587], [4.491, 7.84, 8.769], [0.57, 2.665, 10.232], [4.892, 8.143, 4.691], [6.289, 8.041, 10.69], [2.876, 11.169, 8.318], [4.53, 10.038, 10.112], [8.598, 3.263, 4.221], [0.923, 0.934, 3.501], [6.785, 3.869, 5.959], [9.567, 9.253, 1.872], [7.261, 1.212, 5.218], [4.084, 2.035, 1.963], [3.027, 11.146, 2.216], [8.857, 5.076, 7.766], [7.119, 5.789, 11.052], [10.595, 3.883, 5.812], [7.295, 3.593, 9.382], [0.025, 0.352, 11.355], [1.22, 10.746, 6.346], [1.369, 9.978, 3.904], [3.878, 7.886, 0.07], [2.463, 6.193, 1.357], [10.916, 9.027, 10.91], [9.791, 2.75, 8.688], [0.927, 9.797, 1.454], [2.541, 1.658, 6.645], [0.464, 1.079, 8.164], [5.579, 0.408, 3.425], [3.446, 2.038, 4.206], [1.845, 2.123, 1.049], [9.915, 7.39, 8.644], [10.809, 4.099, 3.245], [4.268, 3.592, 6.189], [2.162, 7.934, 5.819], [4.953, 6.837, 2.352], [6.012, 2.94, 3.689], [3.841, 10.158, 5.315], [10.512, 10.799, 3.867], [2.93, 6.096, 7.654], [4.848, 5.411, 9.518], [6.21, 10.044, 5.254], [7.991, 10.675, 3.467], [8.283, 7.27, 6.465], [1.918, 10.11, 10.428], [3.01, 8.48, 2.491], [10.564, 2.511, 1.115], [9.179, 7.179, 0.214], [9.451, 4.837, 10.25], [4.95, 3.319, 11.196], [5.451, 5.876, 7.074], [1.171, 8.024, 8.234], [0.815, 6.652, 10.591], [9.078, 4.774, 1.399], [0.009, 7.282, 1.588], [0.618, 5.969, 6.566], [1.789, 3.838, 5.402], [7.137, 7.054, 3.966]], "Si": [[4.776, 8.456, 10.237], [5.523, 6.906, 3.891], [6.793, 11.263, 4.383], [8.739, 5.618, 0.067], [8.682, 6.688, 7.927], [0.412, 1.912, 0.251], [4.899, 1.857, 3.323], [8.791, 3.999, 8.983], [4.41, 6.289, 8.265], [1.732, 7.064, 7.079], [1.745, 0.448, 7.37], [10.256, 8.189, 0.892], [0.62, 4.376, 6.418], [7.197, 2.794, 4.822], [0.02, 2.534, 8.714], [0.625, 10.253, 11.333], [10.521, 4.028, 1.677], [0.964, 6.233, 0.729], [9.803, 4.304, 4.486], [2.99, 2.796, 5.648], [8.488, 7.166, 4.862], [3.218, 10.957, 9.867], [3.625, 7.311, 1.55], [5.396, 4.73, 5.952], [9.339, 9.786, 3.41], [2.194, 9.834, 2.46]]}}, "structure_relaxed_by_dft": {"cubic_cell_side_angstrom": 11.37, "positions_angstrom": {"Al": [[2.402, 1.356, 2.619], [5.919, 4.284, 10.214], [0.027, 7.672, 9.428], [2.182, 9.584, 5.498], [3.694, 2.25, 0.248]], "B": [[0.428, 11.116, 3.801], [4.937, 9.434, 5.108], [6.923, 6.952, 10.176]], "O": [[0.776, 3.679, 7.869], [9.281, 8.48, 4.359], [0.345, 4.751, 0.918], [9.343, 5.83, 4.535], [7.414, 6.91, 8.936], [5.108, 5.468, 4.542], [3.355, 0.969, 10.558], [4.488, 7.85, 8.746], [0.568, 2.673, 10.231], [4.887, 8.121, 4.693], [6.284, 8.03, 10.673], [2.888, 11.139, 8.277], [4.532, 10.042, 10.106], [8.598, 3.254, 4.202], [0.931, 0.944, 3.498], [6.787, 3.864, 5.952], [9.547, 9.245, 1.858], [7.253, 1.21, 5.225], [4.097, 2.023, 1.942], [3.019, 11.137, 2.212], [8.86, 5.065, 7.747], [7.092, 5.763, 11.043], [10.584, 3.86, 5.809], [7.274, 3.596, 9.361], [0.037, 0.347, 11.34], [1.194, 10.728, 6.328], [1.359, 9.963, 3.892], [3.872, 7.88, 0.065], [2.463, 6.182, 1.359], [10.9, 9.009, 10.884], [9.779, 2.738, 8.68], [0.936, 9.769, 1.437], [2.522, 1.649, 6.608], [0.484, 1.072, 8.181], [5.563, 0.405, 3.439], [3.443, 2.065, 4.184], [1.848, 2.131, 1.056], [9.91, 7.379, 8.634], [10.815, 4.1, 3.243], [4.274, 3.573, 6.192], [2.142, 7.914, 5.801], [4.958, 6.825, 2.344], [6.019, 2.937, 3.674], [3.815, 10.133, 5.311], [10.49, 10.791, 3.842], [2.921, 6.093, 7.649], [4.853, 5.436, 9.517], [6.191, 10.033, 5.279], [7.963, 10.645, 3.471], [8.268, 7.267, 6.455], [1.914, 10.08, 10.384], [3.014, 8.469, 2.489], [10.544, 2.495, 1.128], [9.155, 7.161, 0.215], [9.432, 4.826, 10.241], [4.91, 3.317, 11.156], [5.442, 5.87, 7.066], [1.175, 8.039, 8.225], [0.818, 6.65, 10.571], [9.054, 4.754, 1.409], [0.004, 7.266, 1.585], [0.594, 5.967, 6.583], [1.795, 3.861, 5.404], [7.136, 7.039, 3.957]], "Si": [[4.775, 8.456, 10.221], [5.522, 6.891, 3.885], [6.777, 11.241, 4.397], [8.713, 5.6, 0.077], [8.677, 6.678, 7.913], [0.413, 1.91, 0.26], [4.9, 1.859, 3.306], [8.777, 3.99, 8.968], [4.403, 6.295, 8.255], [1.719, 7.06, 7.075], [1.741, 0.441, 7.351], [10.235, 8.174, 0.883], [0.616, 4.374, 6.422], [7.199, 2.789, 4.813], [0.025, 2.531, 8.715], [0.632, 10.23, 11.304], [10.505, 4.019, 1.679], [0.966, 6.221, 0.726], [9.802, 4.293, 4.482], [2.985, 2.802, 5.635], [8.487, 7.156, 4.855], [3.211, 10.943, 9.834], [3.627, 7.301, 1.547], [5.394, 4.72, 5.949], [9.321, 9.772, 3.398], [2.193, 9.82, 2.456]]}}, "run_times": ["melt and quench on the learned potential PET-MAD-S 1.6 (with VASP's single points, to correct its pressure), 6 runs (98 atoms): 6,218 to 6,600 s each on 4 vCPUs (AMD EPYC).", "r²SCAN+rVV10 relaxation in VASP, 6 runs (98 atoms): 244 to 621 s each on 16 vCPUs (AMD EPYC, Intel Xeon).", "r²SCAN response to a field in VASP, 4 runs (98 atoms): 1,003 to 1,718 s each on 16 vCPUs (AMD EPYC).", "r²SCAN response to a field in VASP (again, by damped steps, as the Born charges had missed their sum rule), 4 runs (98 atoms): 1,315 to 2,309 s each on 16 vCPUs (AMD EPYC).", "r²SCAN+rVV10 force constants in VASP, 4 runs (98 atoms): 610 to 1,010 s each on 16 vCPUs (AMD EPYC).", "r²SCAN+rVV10 elastic constants in VASP, 6 runs (98 atoms): 589 to 1,717 s each on 16 vCPUs (AMD EPYC, Intel Xeon).", "HSE06 levels in VASP, 4 runs (98 atoms): 133 to 169 s each on 16 vCPUs (AMD EPYC, Intel Xeon).", "r²SCAN optical spectrum in VASP, 4 runs (98 atoms): 427 to 1,000 s each on 16 vCPUs (AMD EPYC)."]}